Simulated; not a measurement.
{"formula": "AgBi2RhO6", "space_group": "R3", "property": "elastic stiffness", "method": {"name": "r²SCAN, from the stresses under strains of about 1% with the atoms relaxed, at 0 K", "program": "dft", "known_error": "In our tests of r²SCAN on semiconductors and insulators without moments, the bulk modulus was typically 6% from the measured one (167 crystals), and the shear modulus 4%, mostly too high (57). The strained cells have tetrahedra with Blöchl's correction."}, "notes": ["The constants are the independent ones, in Voigt's notation, with x along a and y in the plane of a and b.", "The first three moduli are a polycrystal's, as Hill's means of Reuss's and Voigt's bounds, and they give the sound speeds and the Debye temperature. The hydrostatic bulk modulus is a single crystal's, in the limit of zero pressure. The minimum conductivity is Cahill's estimate of what vibrations alone would carry in the same solid fully disordered, at high temperature, and isn't the crystal's.", "An elastically stable crystal can still have unstable vibrations.", "The values leave out spin–orbit coupling.", "The remaining notes are on the crystal's structure and ground state.", "r²SCAN puts Cu's and Ag's filled d levels too high, so such a compound's gap is typically 0.8 to 1.5 eV too narrow, and can close."], "values": {"bulk_modulus_GPa": 113, "shear_modulus_GPa": 30.5, "young_modulus_GPa": 84.0, "poisson_ratio": 0.38, "elastically_stable": true, "elastic_constants_GPa": {"C11": 180, "C12": 110, "C13": 93.1, "C33": 114, "C44": 31.8, "C14": -1.9, "C15": 5.8}, "density_g_per_cm3": 8.54, "hydrostatic_bulk_modulus_GPa": 108, "bulk_modulus_bounds_GPa": [108, 119], "shear_modulus_bounds_GPa": [29.5, 31.5], "universal_anisotropy_index": 0.44, "bulk_over_shear_modulus": 3.71, "young_moduli_along_x_y_z_GPa": [90.6, 90.6, 54.7], "linear_compressibilities_along_x_y_z_per_TPa": [1.35, 1.35, 6.54], "longitudinal_sound_speed_km_per_s": 4.25, "transverse_sound_speed_km_per_s": 1.89, "mean_sound_speed_km_per_s": 2.13, "debye_temperature_K": 263, "minimum_lattice_thermal_conductivity_W_per_m_K": 0.77}, "structure": {"cell": {"a": 5.596, "c": 15.588}, "sites": [["Ag", "3a", 0, 0, 0], ["Bi", "3a", 0, 0, 0.2132], ["Bi", "3a", 0, 0, 0.7342], ["Rh", "3a", 0, 0, 0.5323], ["O", "9b", 0.0389, 0.3452, 0.1304], ["O", "9b", 0.0615, 0.6874, 0.2769]], "relaxed_in": "r²SCAN", "starting_structure": "a calculated one from the Alexandria database"}, "ground_state": {"method": "r²SCAN", "program": "dft", "energy_above_hull_meV_per_atom": 61, "magnetic_order": "none"}, "run_times": {"this_property": ["r²SCAN relaxation in a fixed cell for the elastic constants, 5 runs (10 atoms, 12×12×12 k-mesh): from 17 s (2 steps) to 65 s (7 steps) on 16 vCPUs (AMD EPYC), summing to 4.3 min.", "r²SCAN single point for the elastic constants (10 atoms, 12×12×12 k-mesh): 18 s on 16 vCPUs (AMD EPYC).", "Together these used 74 vCPU-minutes."]}}